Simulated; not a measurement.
{"what": "Modifying a surface, as before an etch: added O, on bare Ag(111)", "coverage": "4 O atoms in the cell, which is 4.6 per nm², or 1/3 for each (1×1) cell of the unreconstructed face", "series": "The coverage changes, through 1, 3, 4, 6, 9, 12, 18 and 24 in the cell.", "method": "Plane-wave PAW DFT in our DFT code, with a smooth cutoff centred on 570 eV, a shifted 4×4 mesh, a dipole correction, and Gaussian smearing of 0.2 eV, extrapolated to zero. Slabs and gases were relaxed in r²SCAN+rVV10. RPBE and rev-vdW-DF2 are single points on the r²SCAN+rVV10 structures and lattice, and of those only rev-vdW-DF2 has dispersion. The cell keeps the untreated lattice, so a modified layer can be strained. Energies have no zero-point, thermal or spin–orbit terms, and none is a barrier. Each slab's energy had a search for lower electronic states, spin-polarised ones included. Each gas is the lowest of a few shapes, in each functional's own lowest spin, which needn't be the measured ground state.", "starting_surface": "Ag₆₀, over 86.3 Å². The slab was cut from the bulk crystal, with 5 atomic layers. The lowest 2 are held at the bulk's places.", "search": "Basin hopping with short anneals, on the learned potentials PET-MAD-XS and PET-MAD-S (1.6), which have no spin, tried 7,685 structures, with the added atoms on the surface, in its bonds and beneath it. From the lowest, 200 more were tried on another learned potential. The lowest structures on like materials and with other added elements were also tried here, first on a learned potential. The surface's own atoms could move, but none was added or lost. A structure didn't count if a molecule had come off, if two like added atoms had bonded, if one lay among the held atoms, or if it stood over 6 Å above the starting top. DFT calculated 20 of them and relaxed 5, with PET-MAD-S choosing the optimiser's steps. DFT ranked them without spin, apart from the few that had a search for lower states. The lowest in this cell needn't be the real surface's form, nor one that it can reach.", "known_errors": "This kind's check against measurements passed for structures, and missed for energies and levels. In r²SCAN+rVV10, 25 bond lengths of adatoms on metals, Si and Ge were off by a mean 1.3% (0.03 Å), and the commonest site was right in all 30 layers, though for I on Ni(100) the lowest structure was a rebuilt one, and not the measured overlayer. It overbound H, O, Cl and I on metals by a mean 12% of the bond to the free atom (0.41 eV in 14 cases, against a mark of 8%), and by 28% in the four with a halogen. On those 14, rev-vdW-DF2 erred by 12% and RPBE by 5%. They take the lowest calculated coverage, which can be below the measured one. In r²SCAN+rVV10, eight changes of a work function, ionisation energy or electron affinity were off by a mean 38% (0.51 eV, against a mark of 25%), and 11 of 12 measured signs were right. The largest error was 87% (2.6 eV), for O on diamond, where the search found a rebuilt layer that the real surface needn't have. Against nine measured enthalpies of reactions among main-group gases, the bare electronic energies were off by a mean 2% (0.16 eV) in r²SCAN+rVV10, 8% in RPBE, 5% in rev-vdW-DF2 and 2% in HSE06. Against four of tungsten's fluorides, which also lack spin–orbit coupling, r²SCAN+rVV10 overbound by a mean 7% (0.9 eV). Removal energies haven't been checked against measurements, and aren't etch rates. They can jump by several eV between coverages, with how well the hole heals. Of about 1,600 whose remaining atoms another calculation also reached, a fifth were over 10% lower with the rest in its lowest known form. RPBE's removal energies can be far below the others'. In one test each on Si, TiN and HfO₂, relaxing the slabs in RPBE at its own volume raised them by 1, 5 and 19% (up to 0.65 eV), which closed under a fifth of that difference. A second search, twice as hard and from another seed, ended over 0.05 eV a cell above or below the first in 3 of 78 plain overlayers, and in 33 of 76 rebuilt layers. Those 33 differed by a median 3% of the mean reaction energy (0.04 eV), and four by over 10%. On the same structures and one k-point, VASP differed from our DFT code by a mean 0.7% in both 173 reaction energies (0.01 eV) and 100 removal energies (0.03 eV). Lower structures can still have been missed. A rebuilt layer's shift of levels depends on the structure that its search ended in, which all the methods share. In 76 such layers a second search moved it by a mean 22% (0.24 eV) in r²SCAN+rVV10, and by up to 2 eV, with a change of sign. It moved 78 plain overlayers' shifts by a mean 4%, and seven of those by 0.05 to 0.5 eV. ", "lowest_structure_in_r²SCAN+rVV10": "Back bonds broken in the cell: 3. Added atoms that lie beneath a neighbour: 1.", "reaction_energies_eV (negative is downhill)": [{"reaction": "1/2 O₂(g) → O(surface)", "mean_from_the_starting_surface": {"r²SCAN+rVV10": -0.59, "RPBE": -0.07, "rev-vdW-DF2": -0.49}, "methods_on_its_sign": "they agree", "mean_from_3_to_4_in_the_cell": {"r²SCAN+rVV10": -0.54, "RPBE": -0.2, "rev-vdW-DF2": -0.5}}, {"reaction": "O(g) → O(surface)", "mean_from_the_starting_surface": {"r²SCAN+rVV10": -3.42, "RPBE": -2.97, "rev-vdW-DF2": -3.57}, "methods_on_its_sign": "they agree"}, {"reaction": "H₂O(g) → O(surface) + H₂(g)", "mean_from_the_starting_surface": {"r²SCAN+rVV10": 1.9, "RPBE": 2.29, "rev-vdW-DF2": 1.93}, "methods_on_its_sign": "they agree"}], "taking_off_an_atom": {"about": "The energy to take one atom of the surface into the gas, alone or with ligands from within 5 Å. PET-MAD-S ranked up to 12 unlike atoms that have enough within that reach, mostly with only their own and the nearest others, and DFT relaxed what the easiest of those left behind. That had no further search, so each value is an upper bound on its reaction's energy in this cell. A lone atom was taken from a modified site. Bonds and moves are net changes, since a like atom can drop into the hole. Only these products were tried.", "from_this_surface": [{"leaves_as": "Ag(g)", "its_unpaired_electrons_in_r²SCAN+rVV10": 1, "energy_eV": {"r²SCAN+rVV10": 3.39, "RPBE": 2.21, "rev-vdW-DF2": 2.99}, "methods_on_the_sign": "they agree", "bonds_cut": {"Ag–Ag": 4, "Ag–O": 2}, "net_bonds_gained_by_the_rest": {"Ag–Ag": 2, "Ag–O": 1}, "atoms_tried": 2, "largest_move_of_the_rest_Å": 1.46}, {"leaves_as": "AgO(g)", "its_unpaired_electrons_in_r²SCAN+rVV10": 1, "energy_eV": {"r²SCAN+rVV10": 4.58, "RPBE": 2.95, "rev-vdW-DF2": 4.15}, "methods_on_the_sign": "they agree", "bonds_cut": {"Ag–Ag": 4, "Ag–O": 3}, "its_ligands": "It had 1 of its 1 ligand already.", "atoms_tried": 3, "largest_move_of_the_rest_Å": 0.69}], "from_the_starting_surface": [{"leaves_as": "Ag(g)", "its_unpaired_electrons_in_r²SCAN+rVV10": 1, "energy_eV": {"r²SCAN+rVV10": 3.88, "RPBE": 2.57, "rev-vdW-DF2": 3.41}, "methods_on_the_sign": "they agree", "bonds_cut": {"Ag–Ag": 9}, "atoms_tried": 1, "largest_move_of_the_rest_Å": 0.06}]}, "the_modified_layer": {"about": "All in r²SCAN+rVV10, as means over each group. For the surface's own atoms, two numbers are the values before and after the modification. Bonds are judged by distance. A back bond joins two of the starting surface's atoms, other than H and terminal groups, and counts as broken once it's 25% longer or another atom has gone into it. ICOHP (more negative for a stronger covalent bond, and not a bond energy) and the bond order ICOBI come from our DFT code's own, still provisional projection, and compare only between bonds of the same elements. Bader's charges are left out where their basins are in doubt. Löwdin's depend on the projection, and show only trends.", "added_atoms": [{"atoms": "3 O, bonded to 3 Ag", "height_over_those_Å": 1.21, "Bader_charge_e": -0.9, "Löwdin_charge_e": -0.93, "O–Ag": {"length_Å": 2.089, "range_Å": [2.01, 2.13], "ICOHP_eV": -2.2, "ICOBI": 0.35}}, {"atoms": "1 O, bonded to 4 Ag, with at least one of those over 0.6 Å above it", "height_over_those_Å": -0.07, "Bader_charge_e": -1.0, "Löwdin_charge_e": -0.98, "O–Ag": {"length_Å": 2.09, "range_Å": [2.04, 2.24], "ICOHP_eV": -2.07, "ICOBI": 0.29}}], "lowest_and_highest_added_atom_over_the_starting_top_Å": [-0.2, 1.42], "mean_distance_to_the_nearest_like_added_atom_Å": {"O": 4.05}, "the_surface's_atoms": [{"atoms": "7 Ag, bonded to 1 O of the added atoms", "rise_Å": -0.02, "Bader_charge_e": [-0.02, 0.22], "change_of_Löwdin_charge_e": 0.25, "back_bonds_an_atom": {"before": 9.4, "kept": 9.0, "broken": 0.4}, "kept_back_bonds": {"to": "Ag", "length_Å": [2.881, 2.863], "ICOHP_eV": [-0.62, -0.59], "ICOBI": [0.097, 0.091]}}, {"atoms": "3 Ag, bonded to 2 O of the added atoms", "rise_Å": 0.64, "Bader_charge_e": [-0.02, 0.51], "change_of_Löwdin_charge_e": 0.49, "back_bonds_an_atom": {"before": 9.0, "kept": 8.0, "broken": 1.0}, "kept_back_bonds": {"to": "Ag", "length_Å": [2.882, 3.097], "ICOHP_eV": [-0.63, -0.28], "ICOBI": [0.102, 0.041]}}], "broken_back_bonds_in_the_cell": 3}, "levels_eV": {"work_function_before_and_after": {"r²SCAN+rVV10": [4.5, 5.65], "RPBE": [4.26, 5.35], "rev-vdW-DF2": [4.74, 5.8]}, "its_change": {"r²SCAN+rVV10": 1.14, "RPBE": 1.09, "rev-vdW-DF2": 1.06}}, "other_structures": {"others_that_r²SCAN+rVV10_relaxed_to_within_0.01_to_0.2_eV_a_cell": 2, "some_with_other_sites_or_bonds (which needn't be the next lowest)": [{"r²SCAN+rVV10_energy_above_this_one_eV_a_cell": 0.35, "added_atoms": "4 O bonded to 3 Ag, in an fcc hollow. Broken bonds of the surface's own: 0."}]}, "structure": {"about": "Relaxed in r²SCAN+rVV10, in Cartesian Å, and without its 36 deepest atoms.", "cell": [[9.985, 0.0, 0.0], [-4.993, 8.648, 0.0], [0.0, 0.0, 29.0]], "added": ["O 2.68 1.76 12.81", "O 2.11 7.19 12.81", "O 7.67 3.98 12.81", "O 5.82 7.20 11.20"], "others": ["Ag 1.75 0.15 12.04", "Ag 3.96 7.19 12.04", "Ag 6.74 5.58 12.03", "Ag 1.65 2.95 11.38", "Ag 4.23 1.46 11.38", "Ag 6.58 0.03 11.38", "Ag -0.76 4.27 11.38", "Ag 1.58 5.70 11.38", "Ag 6.64 2.78 11.38", "Ag 4.18 4.36 11.34", "Ag -0.90 7.19 11.34", "Ag 9.17 1.37 11.34", "Ag 0.82 4.31 9.07", "Ag 5.82 1.42 9.07", "Ag -1.69 8.65 9.05", "Ag 0.84 1.42 9.05", "Ag 5.84 4.32 9.05", "Ag 3.32 5.77 9.05", "Ag -1.69 5.74 9.05", "Ag 3.32 8.61 9.05", "Ag 3.34 2.90 9.03", "Ag 8.33 2.84 9.03", "Ag 0.79 7.19 9.03", "Ag 5.82 7.19 8.95"]}, "run_times": ["r²SCAN+rVV10 relaxation of the starting surface in our DFT code, with other functionals' single points (60 atoms): 1,035 s on 16 vCPUs (AMD EPYC).", "r²SCAN+rVV10 relaxations of a gas in our DFT code, with other functionals' single points, 6 runs (1 to 3 atoms): 29 to 800 s each on 8 vCPUs (AMD EPYC, Intel Xeon).", "relaxations with the treatment undone, on the learned potential PET-MAD-S (1.6): 19 s on 32 vCPUs (AMD EPYC).", "r²SCAN+rVV10 relaxations of the surfaces that products leave behind, in our DFT code, with other functionals' single points, 2 runs (59 to 62 atoms): 558 to 3,123 s each on 32 vCPUs (AMD EPYC, Intel Xeon).", "basin hopping on the learned potentials PET-MAD-XS and PET-MAD-S (1.6), 2 runs (64 atoms): 557 to 710 s each on 16 vCPUs (Intel Xeon).", "random changes to structures, with no calculation: 4 s on 4 vCPUs (AMD EPYC).", "relaxations with a learned potential, and not DFT, 4 runs (64 atoms): 1 to 22 s each on one shared H100.", "r²SCAN+rVV10 relaxations of a coverage's candidates in our DFT code, with other functionals' single points (64 atoms): 3,220 s on 32 vCPUs (Intel Xeon 6975P-C)."]}